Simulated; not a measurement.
{"series": "A free film of a compound in the phase monoclinic (P2₁/c) with (010) faces, 6 layers of cations thick, at its crystal's own lattice, with 1 × (O replaced by 2 F) on each face of the cell", "what_changes": "the compound", "about": "These values are gathered from the members' own records, and the series may have further members that aren't given here. A pair of members is compared in the methods that have both. The methods disagree on it if two put it in opposite orders, each by more than any stated margin, and it's otherwise too close to tell if one is within that margin. Signs are counted likewise. A percentage is null where the mean size is within the margin. Agreement between methods doesn't show that they're right.", "quantities": [{"quantity": "the mean surface energy of its two faces, against free HF and H2O at 0 K, in J/m²", "methods_and_checks": ["Single points, in VASP unless another code is named, on r²SCAN+rVV10 structures that the learned potential PET-MAD searched, at 0 K with static nuclei. One-shot HSE06 is HSE06's energy and levels on r²SCAN+rVV10's orbitals, without self-consistency. It hasn't been checked against measurements. A search with twice the effort, from another seed, found a lower form, by over 0.02 J/m², in 3 of 34 films with an ending or moved ions that keep their phase. The largest gain was 0.09 J/m², or 8% of their mean surface energy. The records give the forms so found, but a film with no such start may have missed as much."], "members": [{"member": "HfO2", "r²SCAN+rVV10": 0.451, "r²SCAN": 0.252, "PBEsol": 0.306, "LDA": 0.36, "one-shot HSE06": 0.255, "HSE06": 0.253}, {"member": "ZrO2", "r²SCAN+rVV10": 0.316, "r²SCAN": 0.133, "PBEsol": 0.196, "LDA": 0.258, "one-shot HSE06": 0.148, "HSE06": 0.145}, {"member": "Hf0.5Zr0.5O2", "r²SCAN+rVV10": 0.371, "r²SCAN": 0.182, "PBEsol": 0.244, "LDA": 0.308, "one-shot HSE06": 0.192, "HSE06": 0.189}], "agreement": {"margin": 0.02, "all methods": {"on_each_member's_sign": {"agree": 3, "disagree": 0}, "on_each_pair's_order": {"agree": 3, "disagree": 0}}, "r²SCAN against r²SCAN+rVV10": {"on_each_member's_sign": {"agree": 3, "disagree": 0}, "on_each_pair's_order": {"agree": 3, "disagree": 0}, "mean_difference": -0.19, "mean_absolute_difference_as_percent_of_the_mean_size": 50.2, "mean_absolute_difference_in_changes_between_members_as_percent_of_their_mean_size": 11.9}, "PBEsol against r²SCAN+rVV10": {"on_each_member's_sign": {"agree": 3, "disagree": 0}, "on_each_pair's_order": {"agree": 3, "disagree": 0}, "mean_difference": -0.131, "mean_absolute_difference_as_percent_of_the_mean_size": 34.4, "mean_absolute_difference_in_changes_between_members_as_percent_of_their_mean_size": 18.5}, "LDA against r²SCAN+rVV10": {"on_each_member's_sign": {"agree": 3, "disagree": 0}, "on_each_pair's_order": {"agree": 3, "disagree": 0}, "mean_difference": -0.0707, "mean_absolute_difference_as_percent_of_the_mean_size": 18.6, "mean_absolute_difference_in_changes_between_members_as_percent_of_their_mean_size": 24.4}, "one-shot HSE06 against r²SCAN+rVV10": {"on_each_member's_sign": {"agree": 3, "disagree": 0}, "on_each_pair's_order": {"agree": 3, "disagree": 0}, "mean_difference": -0.181, "mean_absolute_difference_as_percent_of_the_mean_size": 47.7, "mean_absolute_difference_in_changes_between_members_as_percent_of_their_mean_size": 20.7}, "HSE06 against r²SCAN+rVV10": {"on_each_member's_sign": {"agree": 3, "disagree": 0}, "on_each_pair's_order": {"agree": 3, "disagree": 0}, "mean_difference": -0.184, "mean_absolute_difference_as_percent_of_the_mean_size": 48.4, "mean_absolute_difference_in_changes_between_members_as_percent_of_their_mean_size": 20.0}}}, {"quantity": "the film's energy over the compound's usual crystal, against free HF and H2O at 0 K, in meV per cation", "methods_and_checks": ["Single points, in VASP unless another code is named, on r²SCAN+rVV10 structures that the learned potential PET-MAD searched, at 0 K with static nuclei. One-shot HSE06 is HSE06's energy and levels on r²SCAN+rVV10's orbitals, without self-consistency. It hasn't been checked against measurements. A search with twice the effort, from another seed, found a lower form, by over 0.02 J/m², in 3 of 34 films with an ending or moved ions that keep their phase. The largest gain was 0.09 J/m², or 8% of their mean surface energy. The records give the forms so found, but a film with no such start may have missed as much."], "members": [{"member": "HfO2", "r²SCAN+rVV10": 123.5, "r²SCAN": 69.2, "PBEsol": 83.8, "LDA": 98.8, "one-shot HSE06": 69.8, "HSE06": 69.2}, {"member": "ZrO2", "r²SCAN+rVV10": 88.1, "r²SCAN": 37.1, "PBEsol": 54.7, "LDA": 72.0, "one-shot HSE06": 41.2, "HSE06": 40.4}, {"member": "Hf0.5Zr0.5O2", "r²SCAN+rVV10": 102.6, "r²SCAN": 50.2, "PBEsol": 67.5, "LDA": 85.0, "one-shot HSE06": 53.2, "HSE06": 52.2}], "agreement": {"margin": 3.0, "all methods": {"on_each_member's_sign": {"agree": 3, "disagree": 0}, "on_each_pair's_order": {"agree": 3, "disagree": 0}}, "r²SCAN against r²SCAN+rVV10": {"on_each_member's_sign": {"agree": 3, "disagree": 0}, "on_each_pair's_order": {"agree": 3, "disagree": 0}, "mean_difference": -52.6, "mean_absolute_difference_as_percent_of_the_mean_size": 50.2, "mean_absolute_difference_in_changes_between_members_as_percent_of_their_mean_size": 9.3}, "PBEsol against r²SCAN+rVV10": {"on_each_member's_sign": {"agree": 3, "disagree": 0}, "on_each_pair's_order": {"agree": 3, "disagree": 0}, "mean_difference": -36.1, "mean_absolute_difference_as_percent_of_the_mean_size": 34.4, "mean_absolute_difference_in_changes_between_members_as_percent_of_their_mean_size": 17.8}, "LDA against r²SCAN+rVV10": {"on_each_member's_sign": {"agree": 3, "disagree": 0}, "on_each_pair's_order": {"agree": 3, "disagree": 0}, "mean_difference": -19.5, "mean_absolute_difference_as_percent_of_the_mean_size": 18.6, "mean_absolute_difference_in_changes_between_members_as_percent_of_their_mean_size": 24.3}, "one-shot HSE06 against r²SCAN+rVV10": {"on_each_member's_sign": {"agree": 3, "disagree": 0}, "on_each_pair's_order": {"agree": 3, "disagree": 0}, "mean_difference": -50.0, "mean_absolute_difference_as_percent_of_the_mean_size": 47.7, "mean_absolute_difference_in_changes_between_members_as_percent_of_their_mean_size": 19.2}, "HSE06 against r²SCAN+rVV10": {"on_each_member's_sign": {"agree": 3, "disagree": 0}, "on_each_pair's_order": {"agree": 3, "disagree": 0}, "mean_difference": -50.8, "mean_absolute_difference_as_percent_of_the_mean_size": 48.5, "mean_absolute_difference_in_changes_between_members_as_percent_of_their_mean_size": 18.6}}}, {"quantity": "the film's gap, in eV", "methods_and_checks": ["Single points, in VASP unless another code is named, on r²SCAN+rVV10 structures that the learned potential PET-MAD searched, at 0 K with static nuclei. One-shot HSE06 is HSE06's energy and levels on r²SCAN+rVV10's orbitals, without self-consistency. The crystals' ionisation energies in HSE06, one-shot or self-consistent, against 9 from photoemission on oxides and GaN: 7% off on average (our mark is 10%), and 3 are too large in size; the changes between them are 71% off (mark 50%), and 24 of 27 go the right way. This missed our marks. A search with twice the effort, from another seed, found a lower form, by over 0.02 J/m², in 3 of 34 films with an ending or moved ions that keep their phase. The largest gain was 0.09 J/m², or 8% of their mean surface energy. The records give the forms so found, but a film with no such start may have missed as much. One-shot gaps are wider than self-consistent ones by 10% in TiO2, 32% in CeO2, and within 5% of them in our other compounds that had both."], "members": [{"member": "HfO2", "r²SCAN+rVV10": 4.77, "one-shot HSE06": 6.0, "HSE06": 5.88}, {"member": "ZrO2", "r²SCAN+rVV10": 4.39, "one-shot HSE06": 5.57, "HSE06": 5.48}, {"member": "Hf0.5Zr0.5O2", "r²SCAN+rVV10": 4.5, "one-shot HSE06": 5.69, "HSE06": 5.59}], "agreement": {"margin": 0.05, "all methods": {"on_each_member's_sign": {"agree": 3, "disagree": 0}, "on_each_pair's_order": {"agree": 3, "disagree": 0}}, "one-shot HSE06 against r²SCAN+rVV10": {"on_each_member's_sign": {"agree": 3, "disagree": 0}, "on_each_pair's_order": {"agree": 3, "disagree": 0}, "mean_difference": 1.2, "mean_absolute_difference_as_percent_of_the_mean_size": 26.4, "mean_absolute_difference_in_changes_between_members_as_percent_of_their_mean_size": 13.2}, "HSE06 against r²SCAN+rVV10": {"on_each_member's_sign": {"agree": 3, "disagree": 0}, "on_each_pair's_order": {"agree": 3, "disagree": 0}, "mean_difference": 1.1, "mean_absolute_difference_as_percent_of_the_mean_size": 24.1, "mean_absolute_difference_in_changes_between_members_as_percent_of_their_mean_size": 5.3}}}, {"quantity": "the crystal's ionisation energy through the film's faces, as their mean, in eV", "methods_and_checks": ["Single points, in VASP unless another code is named, on r²SCAN+rVV10 structures that the learned potential PET-MAD searched, at 0 K with static nuclei. One-shot HSE06 is HSE06's energy and levels on r²SCAN+rVV10's orbitals, without self-consistency. The crystals' ionisation energies in HSE06, one-shot or self-consistent, against 9 from photoemission on oxides and GaN: 7% off on average (our mark is 10%), and 3 are too large in size; the changes between them are 71% off (mark 50%), and 24 of 27 go the right way. This missed our marks. A search with twice the effort, from another seed, found a lower form, by over 0.02 J/m², in 3 of 34 films with an ending or moved ions that keep their phase. The largest gain was 0.09 J/m², or 8% of their mean surface energy. The records give the forms so found, but a film with no such start may have missed as much. One-shot gaps are wider than self-consistent ones by 10% in TiO2, 32% in CeO2, and within 5% of them in our other compounds that had both."], "members": [{"member": "HfO2", "r²SCAN+rVV10": 8.32, "one-shot HSE06": 9.05, "HSE06": 9.1}, {"member": "ZrO2", "r²SCAN+rVV10": 8.25, "one-shot HSE06": 8.98, "HSE06": 9.02}, {"member": "Hf0.5Zr0.5O2", "r²SCAN+rVV10": 8.14, "one-shot HSE06": 8.87, "HSE06": 8.91}], "agreement": {"margin": 0.05, "all methods": {"on_each_member's_sign": {"agree": 3, "disagree": 0}, "on_each_pair's_order": {"agree": 3, "disagree": 0}}, "one-shot HSE06 against r²SCAN+rVV10": {"on_each_member's_sign": {"agree": 3, "disagree": 0}, "on_each_pair's_order": {"agree": 3, "disagree": 0}, "mean_difference": 0.73, "mean_absolute_difference_as_percent_of_the_mean_size": 8.9, "mean_absolute_difference_in_changes_between_members_as_percent_of_their_mean_size": 0.0}, "HSE06 against r²SCAN+rVV10": {"on_each_member's_sign": {"agree": 3, "disagree": 0}, "on_each_pair's_order": {"agree": 3, "disagree": 0}, "mean_difference": 0.773, "mean_absolute_difference_as_percent_of_the_mean_size": 9.4, "mean_absolute_difference_in_changes_between_members_as_percent_of_their_mean_size": 5.6}}}, {"quantity": "the energy of the change from the bare film, against free HF and H2O at 0 K, in eV for each (O replaced by 2 F)", "methods_and_checks": ["Single points, in VASP unless another code is named, on r²SCAN+rVV10 structures that the learned potential PET-MAD searched, at 0 K with static nuclei. One-shot HSE06 is HSE06's energy and levels on r²SCAN+rVV10's orbitals, without self-consistency. It hasn't been checked against measurements. A search with twice the effort, from another seed, found a lower form, by over 0.02 J/m², in 3 of 34 films with an ending or moved ions that keep their phase. The largest gain was 0.09 J/m², or 8% of their mean surface energy. The records give the forms so found, but a film with no such start may have missed as much."], "members": [{"member": "HfO2", "r²SCAN+rVV10": -2.212, "r²SCAN": -2.156, "PBEsol": -1.928, "LDA": -2.257, "one-shot HSE06": -1.937, "HSE06": -1.938}, {"member": "ZrO2", "r²SCAN+rVV10": -2.151, "r²SCAN": -2.099, "PBEsol": -1.898, "LDA": -2.211, "one-shot HSE06": -1.919, "HSE06": -1.926}, {"member": "Hf0.5Zr0.5O2", "r²SCAN+rVV10": -2.183, "r²SCAN": -2.127, "PBEsol": -1.909, "LDA": -2.221, "one-shot HSE06": -1.929, "HSE06": -1.933}], "agreement": {"margin": 0.03, "all methods": {"on_each_member's_sign": {"agree": 3, "disagree": 0}, "on_each_pair's_order": {"agree": 0, "disagree": 0, "too_close_to_tell": 3}}, "r²SCAN against r²SCAN+rVV10": {"on_each_member's_sign": {"agree": 3, "disagree": 0}, "on_each_pair's_order": {"agree": 1, "disagree": 0, "too_close_to_tell": 2}, "mean_difference": 0.0547, "mean_absolute_difference_as_percent_of_the_mean_size": 2.5, "mean_absolute_difference_in_changes_between_members_as_percent_of_their_mean_size": 6.6}, "PBEsol against r²SCAN+rVV10": {"on_each_member's_sign": {"agree": 3, "disagree": 0}, "on_each_pair's_order": {"agree": 0, "disagree": 0, "too_close_to_tell": 3}, "mean_difference": 0.27, "mean_absolute_difference_as_percent_of_the_mean_size": 12.4, "mean_absolute_difference_in_changes_between_members_as_percent_of_their_mean_size": 50.8}, "LDA against r²SCAN+rVV10": {"on_each_member's_sign": {"agree": 3, "disagree": 0}, "on_each_pair's_order": {"agree": 1, "disagree": 0, "too_close_to_tell": 2}, "mean_difference": -0.0477, "mean_absolute_difference_as_percent_of_the_mean_size": 2.2, "mean_absolute_difference_in_changes_between_members_as_percent_of_their_mean_size": 36.1}, "one-shot HSE06 against r²SCAN+rVV10": {"on_each_member's_sign": {"agree": 3, "disagree": 0}, "on_each_pair's_order": {"agree": 0, "disagree": 0, "too_close_to_tell": 3}, "mean_difference": 0.254, "mean_absolute_difference_as_percent_of_the_mean_size": 11.6, "mean_absolute_difference_in_changes_between_members_as_percent_of_their_mean_size": 70.5}, "HSE06 against r²SCAN+rVV10": {"on_each_member's_sign": {"agree": 3, "disagree": 0}, "on_each_pair's_order": {"agree": 0, "disagree": 0, "too_close_to_tell": 3}, "mean_difference": 0.25, "mean_absolute_difference_as_percent_of_the_mean_size": 11.4, "mean_absolute_difference_in_changes_between_members_as_percent_of_their_mean_size": 80.3}}}, {"quantity": "the mean surface stress, in N/m", "methods_and_checks": ["Single points, in VASP unless another code is named, on r²SCAN+rVV10 structures that the learned potential PET-MAD searched, at 0 K with static nuclei. One-shot HSE06 is HSE06's energy and levels on r²SCAN+rVV10's orbitals, without self-consistency. It hasn't been checked against measurements. A search with twice the effort, from another seed, found a lower form, by over 0.02 J/m², in 3 of 34 films with an ending or moved ions that keep their phase. The largest gain was 0.09 J/m², or 8% of their mean surface energy. The records give the forms so found, but a film with no such start may have missed as much."], "members": [{"member": "HfO2", "r²SCAN+rVV10": 0.93}, {"member": "ZrO2", "r²SCAN+rVV10": 0.98}, {"member": "Hf0.5Zr0.5O2", "r²SCAN+rVV10": 1.15}]}]}